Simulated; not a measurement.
{"formula": "Cu5AuGe2", "space_group": "I4/mmm", "property": "Bader charges", "method": {"name": "r²SCAN, with Bader's analysis of the density", "program": "our DFT code", "known_error": "In our tests on over 100 crystals, our DFT code's and VASP's mean charges of an element differed by 0.01 e in the median, and by about 0.3 e at most, in perchlorates, where our DFT code's match a calculation with all the electrons."}, "notes": ["Sites are numbered by element in the order of the structure's list, and are given only where an element's atoms differ by 0.05 e or more.", "A Bader charge is not an oxidation state: in a salt it's usually smaller, and in an alloy it also counts how the atoms share the space.", "Our own script averages the atoms' charges, and gives any maximum of the density on a bond between two like atoms of a non-metal or metalloid to those atoms.", "Electrons between the atoms, as in an electride, count as an atom's unless the density has a maximum there.", "The values leave out spin–orbit coupling."], "values": {"mean_charges_e": {"Cu": 0.12, "Au": -0.6, "Ge": 0.0}, "charges_of_unlike_sites_e": {"Cu1": 0.04, "Cu2": 0.14}, "mean_basin_volumes_Å3": {"Cu": 11.8, "Au": 17.8, "Ge": 15.2}}, "structure": {"cell": {"a": 5.37, "c": 7.434}, "sites": [["Cu", "2a", 0, 0, 0], ["Cu", "8f", 0.25, 0.25, 0.25], ["Au", "2b", 0, 0, 0.5], ["Ge", "4c", 0, 0.5, 0]], "relaxed_in": "r²SCAN", "starting_structure": "a calculated one from the Alexandria database"}, "ground_state": {"method": "r²SCAN", "program": "our DFT code", "energy_above_hull_meV_per_atom": 109, "magnetic_order": "none"}, "run_times": {"this_property": ["Our DFT code, r²SCAN single point with Bader charges (8 atoms, 10×10×10 k-mesh): 33 s on 4 vCPUs (AMD EPYC)."]}}